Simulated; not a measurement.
{"formula": "K4ScPu3O8", "space_group": "R-3m", "property": "refractive index and optical absorption", "method": {"name": "r²SCAN by independent particles, moved to HSE06's gap, without excitons, local fields, phonons or spin–orbit coupling", "program": "dft", "known_error": "In our test on PbTe, whose gap spin–orbit coupling nearly closes, this method falsely made it a solar cell of 28% efficiency."}, "notes": ["Spin–orbit coupling, which is left out, splits a partly filled f shell, and may change the gap and this spectrum markedly.", "The onsets share the error of HSE06's gap. We have no test on such magnets, and in our tests on four magnetic dioxides of actinides HSE06 missed the measured gap by 0.3 eV on average.", "The remaining notes are on the crystal's structure and ground state.", "A partly filled 5f shell has several states in r²SCAN, and a calculation can end in one that is up to 0.1 eV per atom above the lowest, with another gap and another ranking of the magnetic orders.", "r²SCAN puts the filled 5f levels of plutonium too high and the empty ones too low, so the real gap may be much wider than r²SCAN's, as it was by 1.5 to 2 eV in our tests of three dioxides.", "The ground state's two gaps alone don't show whether spin–orbit coupling has inverted the bands.", "With spin–orbit coupling a gap in r²SCAN is usually too narrow, unless the bands are inverted, so it needn't be nearer the real one than the gap without.", "r²SCAN can choose the wrong magnetic order, or give one to a crystal that really has none."], "caution": "Some of these results are doubtful; see the notes after them.", "values": {"refractive_index_at_long_wavelengths": 2.15, "electronic_permittivity": 4.62, "refractive_index_at_589_nm": 2.68, "refractive_index_at_589_nm_by_polarisation": {"across c": 2.97, "along c": 1.96}, "birefringence_at_long_wavelengths": 0.329, "birefringence_at_589_nm": 1.012, "abbe_number": null, "onset_of_direct_absorption_at_1_per_μm_eV": 1.89, "onset_above_band_gap_eV": 0.01, "onset_of_direct_absorption_at_10_per_μm_eV": 2.09, "direct_absorption_at_589_nm_per_μm": 11, "efficiency_of_an_ideal_solar_cell_0.5_μm_thick_by_direct_absorption_percent": 24.7}, "structure": {"cell": {"a": 6.992, "c": 18.566}, "sites": [["K", "3a", 0, 0, 0], ["K", "9e", 0.5, 0, 0], ["Sc", "3b", 0, 0, 0.5], ["Pu", "9d", 0.5, 0, 0.5], ["O", "6c", 0, 0, 0.2327], ["O", "18h", 0.1563, 0.8437, 0.5611]], "relaxed_in": "r²SCAN", "starting_structure": "a calculated one from the Alexandria database"}, "ground_state": {"method": "r²SCAN", "program": "dft", "energy_above_hull_meV_per_atom": 22, "magnetic_order": "ferromagnetic", "kind_of_order_is_decided_in_this_method": false}, "notes_on_the_results": {"notes": ["Spin–orbit coupling takes much of r²SCAN's gap, so this spectrum, which lacks it, may be far from the real one.", "Every transition is moved up by 1.36 eV, which makes the least direct gap 1.89 eV, as in HSE06. That is also its band gap. The calculated cell is nearly 4 copies of a smaller one, whose bands it folds together, so the least direct gap here may be an indirect gap of that smaller cell.", "The transition across r²SCAN's least direct gap, at Γ in this cell's folded zone, is weak: its Kane energy 2|p|²/m is 0.45 eV, as a mean over polarisations (0.67 across c and 0.00 along c). That is summed over the 2 transitions within about 0.03 eV of the lowest. No transition at that point up to 3.0 eV higher has a mean Kane energy of 1 eV.", "Some polarisation reaches 1 per μm at 1.89 eV, and at 2.00 eV all of them do, a spread of 0.12 eV. By axis, it is first reached at 1.89 eV across c and 2.00 eV along c.", "Up to 9 eV, the mean ε₂, smoothed by 0.1 eV, has peaks of 2.9 at 2.4 eV, 4.0 at 3.0 eV and 3.3 at 7.6 eV.", "Light of 589 nm lies above the direct gap, so the index there is the real part of a complex one, which we haven't tested and which can change fast with the wavelength. The mean index doesn't rise from 656 nm to 486, where it is 2.57 and 2.07, so it has no Abbe number.", "Sunlight (AM1.5G) offers 17.3 mA/cm² above the band gap of 1.89 eV, of which a film 500 nm thick on a mirror, with no reflection at its front, absorbs 16.9. With only the radiative loss of a perfect absorber with that gap, a film's efficiency would be 24.7%. That is as uncertain as the absorption near the edge.", "The shift exceeds the gap that it corrects, so the strength of the absorption near the edge is uncertain. Where that absorption is strong, the index is uncertain too, even at long wavelengths. In a magnet one shift for all transitions is crude, and those within an ion's own shell, which colour many such crystals, are missing. With Pu, spin–orbit coupling could lower the edge by anything from almost nothing to about 1.2 eV, and no value from this spectrum is corrected for that. If p, d or f levels of Pu form a band edge, spin–orbit coupling mixes them, which can brighten a weak or forbidden transition, though not one that parity forbids, and can shrink the spread between polarisations. r²SCAN misplaces the f levels of Pu, so the transitions from or to them are unreliable.", "The remaining notes are on the crystal's structure and ground state.", "The ground state's moments on plutonium are the spins alone, without the orbital moments that spin–orbit coupling brings. The real moments on plutonium, and their order, may be quite different, or they may vanish.", "The magnetic order is undecided, since the lowest states are too close to rank with confidence.", "The gap depends on the order: in r²SCAN and on the same k-points, another state, with opposed spins and no net moment, has a gap that is 0.20 eV wider."]}, "run_times": {"this_property": ["HSE06 single point with band energies, 2 runs (16 atoms, 3×3×3 k-mesh, bands at 4 k-points, spin-polarised): 3.2 to 3.4 min each on 16 vCPUs (Intel Xeon).", "PBEsol+U single point, 2 runs (16 atoms, 16 k-points, spin-polarised): 13 to 16 s each on 4 vCPUs (Intel Xeon).", "PBEsol+U search for the lowest filling of the orbitals (16 atoms, 16 k-points, spin-polarised, light settings): 98 s on 4 vCPUs (Intel Xeon).", "r²SCAN single point with independent-particle optics, 2 runs (16 atoms, 162 k-points, spin-polarised): 43 s (1 k-point for the optics, 63 empty bands) and 11 min (95 empty bands, k·p interpolation between the k-points) on 16 vCPUs (Intel Xeon).", "Together these used 5.0 vCPU-hours."]}}